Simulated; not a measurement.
{"material": "amorphous SiO₂/largely crystalline HfO₂ with an oxide layer of 75% Ca and 25% Sr", "family": "dipole layers between amorphous silica and largely crystalline hafnia", "design": {"dopant": "Sr", "codopant": "Ca", "share": 75}, "added_cations_1e14_per_cm2": {"Ca": 5.44, "Sr": 1.81}, "method": "Learned potentials made this structure. NEP89 quenched the two films, and PET-MAD relaxed them, and then, with every mass set to 25 u, melted the middle of the stack at 5000 K, held it at 3200 K for 4.5 ps, cooled it to 1400 K in 9 ps and then to 100 K, and relaxed it. r²SCAN at 500 eV (PAW, Γ point, dipole correction) then relaxed it for up to 12 steps, towards 0.12 eV/Å. Atoms tagged 0 stayed where the potentials put them, and those tagged 2 moved as one body. The undoped stacks' and crystalline oxides' values were calculated beforehand in the DFT code, with the same PAW files. A threshold shift is the vacuum step of a blank, which is the same stack with a layer of HfO₂, less this stack's.", "check_against_measurements": "This method missed its check: for six elements, differences between mean shifts were 0.32 V off, where 0.25 was allowed and predicting no change gives 0.44. That supports a large change's direction, and not its size. The other quantities are unchecked. No measured shift was compared for Ca. Measured with Sr alone, in other stacks: the most negative of five caps of unknown dose (Kirsch et al., Applied Physics Letters, 2008), whose shifts were 0.25 to 0.6 V in size (Sivasubramani et al., VLSI Symposium 2007).", "limits": "There is no silicon channel, gate metal or fixed charge, and the layer was put at the interface by hand. The potentials have no explicit long-range electrostatics. PET-MAD's energies favour large dipoles more than r²SCAN's do, so it probably exaggerates differences between layers. The slab's free faces can set its gap. The melt's height is fixed by an assumed volume for each oxide, which the added thickness mostly repeats.", "note": "This is one small glass. Its step scatters from glass to glass by 0.6 to 1.2 V, depending on the layer, so only the mean of many is a prediction. A state's shares are as the DFT code divides it among the atoms, and another division would give other shares.", "zero_of_the_shifts": "The blank only adds HfO₂ to HfO₂, which should shift nothing, yet its vacuum step lies 0.26 ± 0.05 V from that of the stack with no layer, for an unknown cause. So the zero of these shifts is unsure by about that much, and those from the blank were mostly more negative than the measured ones.", "threshold_shift_of_all_cells_V": {"mean": -0.994, "standard_error": 0.088, "cells": 128, "mean_from_the_stack_with_no_layer": -0.729}, "r2SCAN": {"vacuum_step_hafnia_less_silica_eV": -1.126, "slab_gap_eV": 4.037, "highest_filled_state_shares": {"Si": 0.02, "O": 0.94, "Hf": 0.02, "Ca": 0.02, "Sr": 0.0}, "lowest_empty_state_shares": {"Si": 0.0, "O": 0.4, "Hf": 0.59, "Ca": 0.0, "Sr": 0.0}, "threshold_shift_V": -0.475, "largest_force_left_eV_per_angstrom": 0.108, "dopants": {"Ca": {"effective_coordination_number": 4.7, "oxygen_bond_angstrom": 2.34, "share_of_its_oxygens_on_Si": 0.67, "share_of_its_oxygens_on_Hf": 0.38}, "Sr": {"effective_coordination_number": 6.07, "oxygen_bond_angstrom": 2.585, "share_of_its_oxygens_on_Si": 0.38, "share_of_its_oxygens_on_Hf": 0.69}}, "Si_O_Si_bridges": 42, "oxygens_on_one_Si": 12, "O_O_bonds": 0}, "structure_from_the_learned_potentials": {"cell_angstrom": [10.5, 10.5, 29.0], "elements": "Si Si Si Si O Si O O O O O O O O Si O Si O O O O Si Si O Si O Si Si O Si O Si O O Si O O Si Si O Si O O O Si O Si O O O O O O O O Si O O O Si O O O O O O Si O O O Si O O O O Hf Hf Hf O O Hf O Hf O Hf O O Hf O O Hf Hf O O Hf Hf O O Hf Hf O O O O Hf O O Hf O Hf O O Hf O O O O O O O Hf O O O O Hf Hf O O O O O Hf Hf O O O O O O O O Hf Hf O Ca O Ca Ca O Ca O O O O Sr O Ca Sr Ca", "tags": "1011010101001010100110011001000000101001000111001101111100101101010111101222222221111221111221211111112211122121212122121112112122111222121222221111111111111111", "positions_angstrom": [[5.394, 1.011, 11.257], [0.029, 0.477, 6.406], [2.8, 1.083, 12.95], [1.31, 1.268, 10.039], [0.359, 4.674, 5.766], [9.421, 2.909, 11.188], [9.82, 3.483, 7.788], [8.54, 10.16, 9.999], [0.684, 6.24, 7.976], [6.749, 0.239, 11.864], [0.181, 1.954, 5.754], [3.672, 9.9, 8.058], [10.328, 7.378, 10.447], [10.15, 7.222, 5.777], [4.692, 3.719, 9.721], [7.643, 7.976, 5.855], [10.349, 6.166, 9.392], [6.54, 6.491, 7.653], [8.519, 3.264, 5.486], [3.152, 8.726, 10.689], [1.952, 7.486, 12.804], [5.299, 6.483, 8.665], [2.772, 0.63, 7.456], [1.915, 10.324, 13.443], [8.371, 0.116, 11.573], [7.267, 3.893, 7.708], [9.726, 9.904, 8.926], [2.101, 4.758, 10.887], [4.418, 3.445, 8.157], [9.18, 8.419, 6.282], [9.658, 9.838, 5.606], [4.358, 3.107, 6.587], [4.987, 6.878, 5.575], [2.139, 1.494, 8.684], [0.433, 3.897, 13.395], [1.559, 10.446, 6.614], [4.984, 0.02, 10.065], [0.732, 6.16, 6.346], [6.57, 6.749, 6.065], [5.182, 7.971, 9.314], [3.713, 6.039, 6.237], [9.44, 8.628, 7.901], [3.912, 6.239, 7.841], [5.474, 2.523, 10.582], [4.196, 9.251, 9.492], [4.556, 7.198, 12.62], [8.556, 4.02, 8.663], [9.779, 0.637, 7.85], [4.138, 4.11, 15.677], [0.536, 5.14, 14.428], [2.232, 6.563, 5.844], [0.203, 2.373, 10.339], [5.415, 5.21, 9.728], [8.363, 7.045, 16.635], [8.323, 3.286, 10.068], [8.601, 7.98, 15.289], [7.074, 5.351, 5.415], [8.817, 5.601, 8.986], [9.712, 4.128, 12.241], [9.993, 3.36, 6.177], [0.708, 4.934, 10.107], [2.175, 1.173, 11.383], [3.708, 4.437, 5.889], [0.618, 10.24, 9.777], [3.584, 1.677, 6.498], [1.791, 4.27, 12.423], [7.146, 3.866, 6.083], [3.19, 3.697, 10.342], [2.928, 6.138, 10.823], [9.234, 9.652, 12.51], [3.226, 7.414, 11.781], [5.812, 2.971, 5.853], [0.39, 7.441, 19.236], [0.698, 6.615, 23.532], [7.701, 6.614, 23.525], [4.201, 10.496, 22.055], [5.95, 2.66, 23.155], [7.7, 10.498, 22.056], [5.95, 4.131, 21.762], [9.452, 6.659, 21.57], [9.449, 2.66, 23.162], [7.516, 2.407, 19.31], [2.934, 2.393, 16.178], [6.289, 9.898, 17.943], [0.893, 0.424, 17.975], [5.952, 6.658, 21.569], [9.451, 4.131, 21.771], [4.037, 5.724, 17.452], [9.843, 1.86, 18.442], [0.731, 4.16, 19.936], [8.06, 0.782, 18.27], [7.701, 5.246, 22.052], [7.696, 3.808, 23.582], [7.705, 10.094, 19.988], [0.701, 5.248, 22.058], [6.008, 10.347, 16.06], [6.03, 4.525, 17.831], [9.164, 4.766, 17.897], [7.52, 6.044, 18.165], [2.654, 3.38, 19.523], [4.201, 4.826, 19.938], [7.682, 9.358, 15.305], [2.447, 1.411, 21.573], [2.449, 9.384, 21.771], [9.36, 3.585, 19.443], [0.728, 10.016, 19.988], [2.21, 1.845, 18.283], [0.698, 10.498, 22.058], [5.952, 1.408, 21.572], [6.018, 8.647, 19.474], [2.446, 6.662, 21.574], [2.089, 9.298, 17.81], [4.2, 5.246, 22.054], [4.892, 9.278, 14.924], [4.202, 6.613, 23.528], [4.17, 9.179, 19.952], [9.449, 9.382, 21.766], [4.201, 3.806, 23.581], [2.905, 2.206, 14.11], [5.951, 9.38, 21.765], [5.856, 3.528, 19.682], [4.408, 2.313, 19.486], [5.641, 7.08, 18.185], [0.7, 1.365, 23.533], [0.24, 2.441, 13.93], [9.519, 8.708, 19.679], [2.45, 2.66, 23.158], [4.626, 1.412, 16.296], [7.699, 9.056, 23.583], [0.697, 9.058, 23.583], [7.855, 7.567, 19.436], [2.852, 6.738, 18.633], [2.302, 8.352, 19.533], [2.449, 7.91, 23.159], [4.201, 9.055, 23.582], [0.7, 3.808, 23.585], [7.417, 1.38, 16.449], [7.7, 1.365, 23.532], [1.357, 0.856, 16.077], [4.199, 1.364, 23.527], [2.45, 4.132, 21.769], [9.45, 1.411, 21.576], [5.951, 7.908, 23.155], [9.449, 7.909, 23.156], [9.496, 9.816, 17.97], [0.903, 9.142, 11.702], [10.206, 8.27, 15.095], [10.25, 0.382, 14.441], [10.024, 6.746, 13.011], [3.098, 6.625, 15.984], [3.089, 5.465, 14.122], [4.4, 0.905, 12.524], [8.846, 1.622, 11.959], [2.63, 4.184, 17.666], [7.672, 4.898, 19.982], [2.542, 8.919, 15.345], [8.058, 7.162, 13.982], [6.094, 3.168, 16.066], [0.604, 6.143, 17.066], [6.261, 8.42, 13.363]]}, "structure_after_r2SCAN": {"cell_angstrom": [10.5, 10.5, 29.0], "elements": "Si Si Si Si O Si O O O O O O O O Si O Si O O O O Si Si O Si O Si Si O Si O Si O O Si O O Si Si O Si O O O Si O Si O O O O O O O O Si O O O Si O O O O O O Si O O O Si O O O O Hf Hf Hf O O Hf O Hf O Hf O O Hf O O Hf Hf O O Hf Hf O O Hf Hf O O O O Hf O O Hf O Hf O O Hf O O O O O O O Hf O O O O Hf Hf O O O O O Hf Hf O O O O O O O O Hf Hf O Ca O Ca Ca O Ca O O O O Sr O Ca Sr Ca", "tags": "1011010101001010100110011001000000101001000111001101111100101101010111101222222221111221111221211111112211122121212122121112112122111222121222221111111111111111", "positions_angstrom": [[5.404, 0.99, 11.233], [0.029, 0.477, 6.406], [2.802, 1.103, 12.862], [1.289, 1.215, 10.02], [0.359, 4.674, 5.766], [9.362, 2.86, 11.191], [9.82, 3.483, 7.788], [8.528, 10.192, 9.969], [0.684, 6.24, 7.976], [6.706, 0.116, 11.826], [0.181, 1.954, 5.754], [3.672, 9.9, 8.058], [10.38, 7.254, 10.492], [10.15, 7.222, 5.777], [4.743, 3.706, 9.71], [7.643, 7.976, 5.855], [10.359, 6.102, 9.379], [6.54, 6.491, 7.653], [8.519, 3.264, 5.486], [3.179, 8.698, 10.665], [2.037, 7.396, 12.737], [5.299, 6.483, 8.665], [2.772, 0.63, 7.456], [2.021, 10.28, 13.325], [8.33, 0.133, 11.546], [7.267, 3.893, 7.708], [9.726, 9.904, 8.926], [2.092, 4.714, 10.754], [4.418, 3.445, 8.157], [9.18, 8.419, 6.282], [9.658, 9.838, 5.606], [4.358, 3.107, 6.587], [4.987, 6.878, 5.575], [2.139, 1.494, 8.684], [0.504, 3.704, 13.289], [1.559, 10.446, 6.614], [4.965, 0.037, 10.028], [0.732, 6.16, 6.346], [6.57, 6.749, 6.065], [5.207, 7.979, 9.3], [3.713, 6.039, 6.237], [9.44, 8.628, 7.901], [3.912, 6.239, 7.841], [5.535, 2.51, 10.562], [4.202, 9.248, 9.477], [4.604, 6.94, 12.402], [8.556, 4.02, 8.663], [9.779, 0.637, 7.85], [4.442, 3.979, 15.457], [0.626, 4.838, 14.422], [2.232, 6.563, 5.844], [0.094, 2.214, 10.352], [5.441, 5.209, 9.725], [8.582, 6.899, 16.334], [8.305, 3.306, 10.06], [8.765, 7.805, 14.976], [7.074, 5.351, 5.415], [8.817, 5.601, 8.986], [9.714, 4.079, 12.224], [9.993, 3.36, 6.177], [0.682, 4.786, 9.989], [2.222, 1.22, 11.304], [3.708, 4.437, 5.889], [0.638, 10.17, 9.759], [3.584, 1.677, 6.498], [1.764, 4.268, 12.289], [7.146, 3.866, 6.083], [3.252, 3.681, 10.344], [2.81, 6.146, 10.617], [9.289, 9.736, 12.433], [3.247, 7.314, 11.658], [5.812, 2.971, 5.853], [0.604, 7.266, 18.9], [0.918, 6.394, 23.174], [7.922, 6.393, 23.167], [4.421, 10.274, 21.696], [6.17, 2.439, 22.797], [7.921, 10.276, 21.698], [6.17, 3.91, 21.404], [9.673, 6.438, 21.211], [9.67, 2.438, 22.803], [7.738, 2.213, 18.962], [3.152, 2.268, 15.995], [6.475, 9.75, 17.581], [1.12, 0.258, 17.682], [6.172, 6.437, 21.211], [9.671, 3.91, 21.412], [4.3, 5.53, 17.12], [10.06, 1.688, 18.096], [0.949, 4.001, 19.583], [8.282, 0.607, 17.905], [7.921, 5.024, 21.694], [7.917, 3.586, 23.224], [7.931, 9.909, 19.612], [0.921, 5.026, 21.699], [6.19, 10.203, 15.702], [6.287, 4.341, 17.478], [9.374, 4.571, 17.561], [7.744, 5.867, 17.836], [2.885, 3.205, 19.23], [4.428, 4.64, 19.575], [7.847, 9.174, 14.988], [2.667, 1.19, 21.214], [2.67, 9.162, 21.413], [9.573, 3.398, 19.098], [0.934, 9.826, 19.645], [2.446, 1.655, 18.034], [0.919, 10.276, 21.699], [6.172, 1.187, 21.214], [6.24, 8.485, 19.103], [2.667, 6.441, 21.216], [2.305, 9.12, 17.474], [4.421, 5.025, 21.695], [5.071, 9.081, 14.632], [4.422, 6.391, 23.169], [4.393, 8.992, 19.604], [9.67, 9.161, 21.408], [4.421, 3.584, 23.222], [2.891, 2.32, 13.943], [6.171, 9.159, 21.407], [6.09, 3.342, 19.317], [4.64, 2.132, 19.145], [5.866, 6.902, 17.83], [0.92, 1.144, 23.174], [0.278, 2.181, 13.554], [9.73, 8.536, 19.309], [2.67, 2.438, 22.799], [4.859, 1.286, 15.922], [7.919, 8.835, 23.224], [0.917, 8.836, 23.225], [8.063, 7.386, 19.113], [3.07, 6.543, 18.288], [2.525, 8.148, 19.176], [2.669, 7.689, 22.801], [4.421, 8.833, 23.223], [0.921, 3.587, 23.227], [7.686, 1.192, 16.063], [7.921, 1.144, 23.173], [1.555, 0.777, 15.822], [4.42, 1.142, 23.168], [2.671, 3.911, 21.41], [9.67, 1.19, 21.217], [6.171, 7.687, 22.797], [9.67, 7.688, 22.797], [9.724, 9.648, 17.588], [0.898, 9.07, 11.729], [10.348, 8.128, 14.712], [10.243, 0.22, 14.41], [10.224, 6.469, 12.86], [3.332, 6.416, 15.668], [3.332, 5.173, 13.882], [4.418, 0.946, 12.495], [8.59, 1.681, 11.943], [2.834, 3.993, 17.353], [7.891, 4.705, 19.633], [2.715, 8.703, 15.041], [8.197, 6.943, 13.706], [6.398, 3.023, 15.645], [0.879, 5.863, 16.817], [6.366, 8.148, 13.098]]}, "run_times": ["melt and quench of 2 cells with the learned potential PET-MAD, 64 runs (160 atoms): 1,913 to 5,039 s each on 4 vCPUs (AMD EPYC, Intel Xeon).", "r²SCAN relaxation, 128 runs (160 atoms): 140 to 830 s each on 16 vCPUs (AMD EPYC, Intel Xeon).", "HSE06 single point, 4 runs (160 atoms): 437 to 638 s each on 16 vCPUs (AMD EPYC)."]}